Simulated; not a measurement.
{"formula": "LaCu2ScO2Se2", "space_group": "P4mm", "property": "relaxed structure and formation energy", "method": {"name": "r²SCAN", "program": "dft", "known_error": "On compounds other than oxides and halides in our tests, it missed measured formation enthalpies by 0.06 eV per atom and volumes by 1.6% on average. Its competing phases and elements may have used any of our builds. Put on one zero, their energies agreed within 0.13 meV per atom in nine of ten, but about one magnetic run in fifty ended in another state."}, "notes": ["A learned potential took the relaxation's first steps, and DFT finished it. No distortion of lower symmetry was looked for, except any that an order of spins or orbitals brings, so the crystal may be unstable against one.", "The hull is built from a list of measured and predicted phases of these elements, in the same method. Most of those were relaxed by a learned potential and then loosely by DFT, which in a few left the potential's cell as it was.", "In our tests the cohesive energies of 22 transition metals missed by 0.4 eV per atom on average, and a compound carries its elements' errors in proportion.", "A label such as Se1 counts that element's sites, in the structure's order.", "Our list of phases has no other structure of this formula, so none was compared.", "r²SCAN binds monovalent Cu in oxides too weakly against divalent Cu and the metal, by about 0.1 eV for each Cu atom in our test against measurement. So it makes Cu₂O unstable against CuO and Cu, though the real one is stable.", "r²SCAN puts Cu's and Ag's filled d levels too high, so such a compound's gap is typically 0.6 to 1.1 eV too narrow, and can close."], "caution": "Some of these results are doubtful; see the notes after them.", "structure": {"cell": {"a": 3.876, "c": 8.786}, "sites": [["La", "1a", 0, 0, 0], ["Cu", "2c", 0.5, 0, 0.3699], ["Sc", "1b", 0.5, 0.5, 0.7463], ["O", "2c", 0.5, 0, 0.8433], ["Se", "1a", 0, 0, 0.5428], ["Se", "1b", 0.5, 0.5, 0.1851]], "relaxed_in": "r²SCAN", "before_relaxation": {"source": "a calculated one from the Open Quantum Materials Database", "space_group": "P4mm", "cell": {"a": 3.876, "c": 8.768}, "sites": [["La", "1a", 0, 0, 0], ["Cu", "2c", 0.5, 0, 0.3694], ["Sc", "1b", 0.5, 0.5, 0.7447], ["O", "2c", 0.5, 0, 0.8443], ["Se", "1a", 0, 0, 0.5451], ["Se", "1b", 0.5, 0.5, 0.1842]]}}, "values": {"formation_energy_eV_per_atom": -2.076, "energy_above_hull_meV_per_atom": 101, "cohesive_energy_eV_per_atom": 5.39, "band_gap_eV": 1.06, "gap_is_direct": false, "least_direct_gap_eV": 1.41, "density_g_per_cm3": 6.3, "volume_Å3_per_atom": 16.5, "magnetic_order": "none", "dimensions_of_bonding": 3, "is_polar": true, "nearest_neighbours_Å": {"Sc–O": 2.12, "La–O": 2.38, "Cu–Se": 2.46}, "neighbours": {"La": "4 O at 2.38 Å and 4 Se at 3.19 Å [LaO₄Se₄ square antiprism; 1 more Se at 4.02 Å]", "Cu": "4 Se (2 at 2.46 and 2 at 2.53 Å) and 4 Cu at 2.74 Å [CuSe₄ tetrahedron, angles 100 to 113°]", "Sc": "4 O at 2.12 Å and 4 Se at 3.27 Å [1 more Se at 3.86 Å]", "O": "2 Sc at 2.12 Å (133° apart) and 2 La at 2.38 Å", "Se1": "4 Cu at 2.46 Å and 4 Sc at 3.27 Å", "Se2": "4 Cu at 2.53 Å and 4 La at 3.19 Å"}, "shortest_distances_of_other_pairs_Å": {"La–Sc": 3.53, "La–Cu": 3.78, "Cu–Sc": 3.83, "La–La": 3.88, "Sc–Sc": 3.88}, "lowest_mixture_of_other_formulas": [{"formula": "Sc2O3", "space_group": "Ia-3", "share_of_atoms": 0.312, "formation_energy_eV_per_atom": -3.857, "structure_is_from": "the Materials Project"}, {"formula": "LaCuSe2", "space_group": "P2_1/c", "share_of_atoms": 0.25, "formation_energy_eV_per_atom": -1.544, "structure_is_from": "the Materials Project"}, {"formula": "LaCuOSe", "space_group": "P4/nmm", "share_of_atoms": 0.25, "formation_energy_eV_per_atom": -2.223, "structure_is_from": "the Materials Project"}, {"formula": "Cu3Se2", "space_group": "P-42_1m", "share_of_atoms": 0.156, "formation_energy_eV_per_atom": -0.191, "structure_is_from": "the Materials Project"}, {"formula": "Cu", "share_of_atoms": 0.031}], "energy_above_that_mixture_meV_per_atom": 101}, "notes_on_the_results": {"notes": ["In a separate calculation of its elastic constants at 0 K, a strain lowered the structure's energy, so it came out mechanically unstable. These values are for it undistorted.", "Through its 4 O and 4 Se, La shares faces with 4 La, edges with 4 Cu and 4 Sc, and corners with 4 La and 8 Cu. Through its 4 Se, Cu shares edges with 2 La, 4 Cu and 2 Sc, and corners with 4 La, 4 Cu (Cu–Se–Cu 100 to 104°) and 4 Sc. Through its 4 O and 4 Se, Sc shares faces with 4 Sc, edges with 4 La and 4 Cu, and corners with 8 Cu and 4 Sc.", "The formation energy is relative to double hcp La, fcc Cu, hcp Sc (ferromagnetic in r²SCAN, unlike the real metal; the moments lower that metal by about 40 meV per Sc atom), O₂ molecules and trigonal Se.", "No moments survive from a start with parallel spins.", "The band gap is indirect, from Γ to M. The least direct gap lies at Γ."]}, "run_times": {"relaxation_and_ground_state": ["The learned potential PET-MAD, first guess at the structure, which DFT may not use (8 atoms): 15 s on 4 vCPUs (AMD EPYC).", "r²SCAN single point, 2 runs (8 atoms): 13 s (72 k-points, spin-polarised) and 15 s (294 k-points) on 4 vCPUs (AMD EPYC).", "r²SCAN relaxation (8 atoms, 72 k-points, 6 steps): 18 s on 4 vCPUs (AMD EPYC).", "r²SCAN single point with band energies, 2 runs (8 atoms, 72 k-points): 11 s (bands at 6 k-points) and 16 s (bands at 64 k-points) on 4 vCPUs (AMD EPYC).", "Together these used 5.9 vCPU-minutes."]}}